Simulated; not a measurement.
{"formula": "Y2Si2O7", "space_group": "Pnma", "property": "band gap under pressure", "method": {"name": "r²SCAN, from cells of slightly less and more volume with the shape and atoms relaxed, at 0 K", "program": "dft", "known_error": "In our tests of r²SCAN on nine mostly stiff crystals without moments, the gap's dE/d ln V was on average 1.0 eV from the measured one and its dE/dP 7 meV per GPa, though a soft crystal's error per GPa can be many times that."}, "notes": ["The remaining notes are on the crystal's structure and ground state.", "The gap in r²SCAN is typically 20 to 30% too narrow, by our tests."], "caution": "The crystal's structure or ground state is in some doubt; see the notes after the results.", "values": {"gap_slope_with_pressure_meV_per_GPa": 36.5, "gap_slope_with_log_volume_eV": -4.33, "least_direct_gap_slope_with_log_volume_eV": -4.32, "hydrostatic_bulk_modulus_GPa": 119}, "measured": ["Measured on Y2Si2O7 (γ, P21/c): bulk modulus 112 GPa (ceramic)."], "structure": {"cell": {"a": 13.68, "b": 8.154, "c": 5.032}, "sites": [["Y", "8d", 0.1255, 0.0096, 0.1605], ["Si", "4c", 0.1812, 0.25, 0.6222], ["Si", "4c", 0.4595, 0.25, 0.1246], ["O", "4c", 0.0797, 0.25, 0.4391], ["O", "4c", 0.1552, 0.25, 0.9336], ["O", "4c", 0.3995, 0.25, 0.8482], ["O", "8d", 0.0476, 0.5812, 0.7913], ["O", "8d", 0.2328, 0.0858, 0.5115]], "relaxed_in": "r²SCAN", "starting_structure": "a calculated one from the Materials Project"}, "ground_state": {"method": "r²SCAN", "program": "dft", "energy_above_hull_meV_per_atom": 5, "band_gap_eV": 5.95, "magnetic_order": "none"}, "notes_on_the_results": {"notes": ["With 2% less and more volume (steps of 0.02 in ln V), and the shape and atoms relaxed, the pressure changes by +2.45 and −2.29 GPa, which is a bulk modulus of 119 GPa. Each 1% of volume changes a by 0.42%, b by 0.22% and c by 0.36%.", "The r²SCAN gap changes by +84 meV when squeezed and by −90 meV when stretched, so dE/d ln V is −4.33 eV and dE/dP is 36.5 meV per GPa.", "The gap stays direct, so the least direct gap has nearly the same slope.", "The remaining notes are on the crystal's structure and ground state.", "The crystal lies 5 meV per atom above another structure of this formula, a measured one (COD 2013549) in space group C2/m."]}, "run_times": {"this_property": ["r²SCAN relaxation in a fixed cell, 6 runs (44 atoms, 72 k-points): from 21 s (2 steps) to 50 s (5 steps) on 16 vCPUs (AMD EPYC), summing to 3.8 min.", "r²SCAN single point with band energies, 3 runs (44 atoms, 24 k-points, bands at 27 k-points): 15 to 19 s each on 16 vCPUs (AMD EPYC), summing to 51 s.", "Together these used 75 vCPU-minutes."]}}